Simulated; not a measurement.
{"material": "RhBi₂ on H-terminated diamond(110)", "family": "contacts to diamond", "design": {"semiconductor": "diamond", "face": "(110)", "contact": "RhBi2", "termination": "H"}, "name": "RhBi₂ on H-terminated diamond(110)", "semiconductor": "diamond", "semiconductor_face": "(110)", "contact": "RhBi2", "contact_structure": "relaxed from COD 1540264", "contact_space_group": "P2_1/c", "spin": "none, so any magnetic order is left out", "terminating_element": "H", "segregated_element": null, "method": "Periodic cells of alternating semiconductor and contact, each with two interfaces and its own orientation of the contact, which takes the strain. The learned potential PET-MAD chose each cell's endings and arrangement. Our DFT code then relaxed all but the semiconductor's middle in r²SCAN (PAW, 480 eV). A barrier joins r²SCAN's Fermi level to the bulk's HSE06 band edges through the electrostatic potential in that middle, with spin–orbit coupling in the valence edge. It and the interface energy are means of the cell's two interfaces. The interface energy is against the bulk semiconductor and the strained contact, whose strain energy is the learned potential's, at the chemical potentials given, which are in the middle of any range that is left free, and against the pure element for any added atoms. That with no reservoir has each cell at the potentials that favour it least, of those that the two crystals allow. A relaxation has settled once its forces are under 0.12 eV/Å and the next step promises under 0.03 eV, or once they are under 0.35 eV/Å and two steps have gained under 0.03 eV.", "check_against_measurements": {"summary": "This method failed its comparison with measurements on such contacts. Against published hole barriers of 38 contacts on bare or terminated diamond, it was 0.62 eV off (root mean square), and 0.31 eV too high on average. The difference between two contacts or terminations was 0.66 eV off, which ties with the 0.67 eV of predicting none. Compounds and interface energies are unchecked. That comparison came before terminated faces were made to keep their order, and a rerun of most of those cases was no better. The calculated gap is 5.30 eV, against a measured 5.47 (as quoted by Baumann and Nemanich, Journal of Applied Physics 83, 2072, 1998). So these values are this method's, and aren't known to be a real contact's.", "properties": {}}, "notes": ["with one cell, the barrier is that of the arrangement found, and another search could give a different one", "the interface energy includes the added atoms' binding, against their own gas or crystal, so it can be negative", "every interface is clean and at 0 K; the search lets the outer 3 to 4 Å of each crystal mix, which for a reactive metal can take up most or all of the contact, as that may be only 11 Å thick", "the search is short and can miss the lowest arrangement, and the barriers have no image lowering or band bending", "the k-mesh is shifted to leave out the zone's centre, so states at a band's very edge aren't sampled; a negative barrier means that the Fermi level lies in the band, and its size is rough", "VASP supplied the band edges' small steps from the k-mesh to the true extrema, and the spin–orbit shift", "each face has one terminating atom for each of its outer atoms, and the search favoured arrangements that keep that layer on it under the contact"], "caution": "Some of these results are doubtful; see the notes after them.", "electron_barrier_eV": 4.9, "hole_barrier_eV": 0.39, "hse06_band_gap_eV": 5.3, "interface_energy_J_per_m2": -0.29, "interface_energy_with_no_reservoir_J_per_m2": -0.19, "values_are": "means over the cells", "cells_without_a_result": 0, "barrier_standard_error_eV": 0.14, "barrier_standard_error_is": "from the 0.14 eV by which such a contact's cells usually scatter", "chemical_potentials_against_the_elements_eV": {"C": 0.0, "Rh": -0.33, "Bi": -0.16}, "cells": [{"contact_face": "(10-1)", "contact_strains_percent": [3.9, 3.8], "area_angstrom2": 53.8, "formula": "C156H24Bi24Rh10", "electron_barrier_eV": 4.9, "hole_barrier_eV": 0.39, "interface_energy_J_per_m2": -0.29, "rough_electron_barriers_at_the_semiconductors_upper_and_lower_faces_from_the_field_in_its_middle_eV": [4.96, 4.85], "k_mesh": [4, 4, 1], "largest_force_eV_per_angstrom": 0.225, "relaxation_settled": true, "thickest_mixed_layer_angstrom": 0.0, "contact_atoms": 34, "contact_atoms_over_3.6_angstrom_from_the_semiconductors": 34, "structure_from_the_learned_potential": {"lattice_angstrom": [[0.0, 7.121, 0.0], [-7.553, 0.0, 0.0], [-3.428, 1.063, 37.7]], "species": ["Bi", "Bi", "Rh", "Rh", "Bi", "Bi", "Bi", "Bi", "H", "H", "H", "H", "H", "H", "H", "H", "H", "H", "H", "H", "C", "C", "C", "C", "C", "C", "C", "C", "C", "C", "C", "C", "C", "C", "C", "C", "C", "C", "C", "C", "C", "C", "C", "C", "C", "C", "C", "C", "C", "C", "C", "C", "C", "C", "C", "C", "C", "C", "C", "C", "C", "C", "C", "C", "C", "C", "C", "C", "C", "C", "C", "C", "C", "C", "C", "C", "C", "C", "C", "C", "C", "C", "C", "C", "C", "C", "C", "C", "C", "C", "C", "C", "C", "C", "C", "C", "C", "C", "C", "C", "C", "C", "C", "C", "C", "C", "C", "C", "C", "C", "C", "C", "C", "C", "C", "C", "C", "C", "C", "C", "C", "C", "C", "C", "C", "C", "C", "C", "C", "C", "C", "C", "C", "C", "C", "C", "C", "C", "C", "C", "C", "C", "C", "C", "C", "C", "C", "C", "C", "C", "C", "C", "C", "C", "C", "C", "C", "C", "C", "C", "C", "C", "C", "C", "C", "C", "C", "C", "C", "C", "C", "C", "C", "C", "C", "C", "H", "H", "H", "H", "H", "H", "H", "H", "H", "H", "H", "H", "Bi", "Bi", "Bi", "Bi", "Rh", "Rh", "Bi", "Bi", "Bi", "Bi", "Rh", "Rh", "Bi", "Bi", "Bi", "Bi", "Rh", "Rh", "Bi", "Bi", "Bi", "Bi", "Rh", "Rh", "Bi", "Bi"], "cartesian_positions_angstrom": [[-0.8, 4.301, -14.985], [-4.412, 4.289, -14.682], [-0.988, 1.652, -13.883], [-4.175, 1.66, -13.736], [-0.958, 6.36, -12.538], [-4.132, 6.401, -12.356], [-6.402, 1.725, -12.132], [-2.498, 2.929, -12.112], [-0.002, 2.985, -9.067], [-2.517, 6.55, -9.071], [-1.253, 1.464, -9.07], [-1.26, 5.031, -9.068], [-3.777, 1.466, -9.072], [-7.553, 6.551, -9.067], [-5.04, 2.986, -9.065], [-5.036, 6.549, -9.068], [-3.776, 5.027, -9.065], [-6.293, 5.034, -9.063], [-6.293, 1.466, -9.062], [-2.518, 2.979, -9.054], [-7.553, 3.581, -8.151], [-2.518, 0.021, -8.153], [-1.258, 4.436, -8.151], [-1.259, 0.873, -8.151], [-5.038, 3.581, -8.148], [-5.034, 0.02, -8.151], [-3.778, 0.874, -8.152], [-7.553, 0.021, -8.148], [-6.295, 4.435, -8.15], [-6.294, 0.871, -8.147], [-2.516, 3.582, -8.144], [-3.778, 4.433, -8.149], [-1.259, 5.346, -6.921], [-1.258, 1.785, -6.922], [0.001, 2.668, -6.923], [-2.519, 6.229, -6.923], [-3.778, 5.345, -6.921], [-5.036, 6.229, -6.922], [-6.296, 5.346, -6.92], [-6.295, 1.782, -6.921], [-0.001, 6.23, -6.918], [-3.775, 1.783, -6.92], [-5.034, 2.665, -6.922], [-2.518, 2.667, -6.919], [0.0, 3.558, -5.661], [-3.776, 4.448, -5.665], [-2.519, 0.0, -5.662], [-6.295, 4.449, -5.662], [-1.26, 0.891, -5.663], [-7.555, 0.002, -5.661], [-6.295, 0.889, -5.663], [-3.778, 0.891, -5.662], [-1.258, 4.449, -5.662], [-5.035, -0.001, -5.66], [-2.516, 3.56, -5.659], [-5.036, 3.56, -5.661], [-2.518, 2.671, -4.402], [-0.001, 2.668, -4.401], [-6.294, 5.341, -4.405], [-1.259, 5.341, -4.405], [-3.778, 1.782, -4.403], [-3.775, 5.339, -4.406], [-2.517, 6.232, -4.405], [-0.0, 6.232, -4.404], [-5.038, 2.67, -4.404], [-5.034, 6.23, -4.403], [-1.26, 1.78, -4.405], [-6.295, 1.778, -4.405], [0.0, 0.0, -3.147], [-1.259, 4.451, -3.147], [0.0, 3.561, -3.147], [-1.259, 0.89, -3.147], [-5.036, 0.0, -3.147], [-6.294, 4.451, -3.147], [-5.036, 3.561, -3.147], [-6.294, 0.89, -3.147], [-2.518, 0.0, -3.147], [-3.777, 4.451, -3.147], [-2.518, 3.561, -3.147], [-3.777, 0.89, -3.147], [-6.294, 1.78, -1.888], [0.0, 6.231, -1.888], [-6.294, 5.341, -1.888], [0.0, 2.67, -1.888], [-3.777, 1.78, -1.888], [-5.036, 6.231, -1.888], [-3.777, 5.341, -1.888], [-5.036, 2.67, -1.888], [-1.259, 1.78, -1.888], [-2.518, 6.231, -1.888], [-1.259, 5.341, -1.888], [-2.518, 2.67, -1.888], [-5.036, 3.561, -0.629], [-6.294, 0.89, -0.629], [-5.036, 0.0, -0.629], [-6.294, 4.451, -0.629], [-2.518, 3.561, -0.629], [-3.777, 0.89, -0.629], [-2.518, 0.0, -0.629], [-3.777, 4.451, -0.629], [0.0, 3.561, -0.629], [-1.259, 0.89, -0.629], [0.0, 0.0, -0.629], [-1.259, 4.451, -0.629], [-3.777, 5.341, 0.629], [-5.036, 2.67, 0.629], [-3.777, 1.78, 0.629], [-5.036, 6.231, 0.629], [-1.259, 5.341, 0.629], [-2.518, 2.67, 0.629], [-1.259, 1.78, 0.629], [-2.518, 6.231, 0.629], [-6.294, 5.341, 0.629], [-7.553, 2.67, 0.629], [-6.294, 1.78, 0.629], [-7.553, 6.231, 0.629], [-2.518, 0.0, 1.888], [-3.777, 4.451, 1.888], [-2.518, 3.561, 1.888], [-3.777, 0.89, 1.888], [0.0, 0.0, 1.888], [-1.259, 4.451, 1.888], [0.0, 3.561, 1.888], [-1.259, 0.89, 1.888], [-5.036, 0.0, 1.888], [-6.294, 4.451, 1.888], [-5.036, 3.561, 1.888], [-6.294, 0.89, 1.888], [-1.259, 1.78, 3.147], [-2.518, 6.231, 3.147], [-1.259, 5.341, 3.147], [-2.518, 2.67, 3.147], [-6.294, 1.78, 3.147], [-7.553, 6.231, 3.147], [-6.294, 5.341, 3.147], [-7.553, 2.67, 3.147], [-3.777, 1.78, 3.147], [-5.036, 6.231, 3.147], [-3.777, 5.341, 3.147], [-5.036, 2.67, 3.147], [-6.294, 0.891, 4.403], [-2.514, -0.002, 4.404], [-2.517, 3.559, 4.4], [-1.255, 0.891, 4.404], [-1.258, 4.452, 4.402], [-7.556, 3.558, 4.404], [-5.036, 3.558, 4.405], [-3.778, 4.449, 4.403], [-7.551, -0.004, 4.405], [-6.296, 4.449, 4.402], [-3.776, 0.89, 4.405], [-5.035, -0.003, 4.406], [-5.035, 2.664, 5.662], [-2.518, 2.668, 5.663], [-6.293, 1.783, 5.664], [-2.521, 6.228, 5.668], [-7.553, 2.664, 5.661], [-3.778, 5.342, 5.662], [-1.259, 1.782, 5.666], [-7.554, 6.224, 5.665], [-1.26, 5.345, 5.663], [-6.292, 5.344, 5.662], [-5.033, 6.227, 5.665], [-3.777, 1.783, 5.666], [-2.522, 3.58, 6.89], [-3.779, 4.432, 6.891], [-6.294, 0.873, 6.891], [-6.296, 4.433, 6.895], [-1.26, 0.873, 6.897], [-5.037, 0.019, 6.896], [-5.037, 3.578, 6.893], [-7.556, 3.58, 6.89], [-1.265, 4.433, 6.892], [-2.518, 0.02, 6.898], [-7.552, 0.022, 6.89], [-3.775, 0.873, 6.898], [-6.293, 1.473, 7.804], [-2.525, 2.985, 7.806], [-3.78, 5.024, 7.809], [-1.26, 1.472, 7.811], [-5.042, 6.542, 7.81], [-2.521, 6.542, 7.812], [0.0, 2.986, 7.81], [-5.036, 2.982, 7.811], [-1.268, 5.025, 7.81], [-7.547, 6.545, 7.805], [-3.772, 1.467, 7.816], [-6.294, 5.023, 7.814], [-6.223, 1.48, 10.88], [-2.314, 2.692, 10.898], [-4.57, 5.143, 11.122], [-0.194, 5.177, 11.302], [-4.542, 2.757, 12.497], [-0.174, 2.766, 12.65], [-4.302, 0.132, 13.441], [-0.364, 0.114, 13.743], [-2.397, 3.712, 14.084], [-6.047, 3.803, 14.439], [-2.531, 6.272, 15.265], [-5.893, 6.316, 15.463], [-2.386, 1.663, 16.382], [-6.006, 1.72, 16.692], [-0.509, 5.308, 16.922], [-4.112, 5.255, 17.217], [-0.626, 2.749, 18.138], [-3.965, 2.73, 18.32], [-0.477, 0.223, 19.24], [-4.078, 0.168, 19.538], [-6.136, 3.753, 19.768], [-2.203, 3.814, 20.079], [-6.25, 6.285, 20.994], [-2.058, 6.33, 21.195], [-6.094, 1.671, 22.026], [-2.194, 1.762, 22.378]]}, "structure_relaxed_in_r2scan": {"lattice_angstrom": [[0.0, 7.121, 0.0], [-7.553, 0.0, 0.0], [-3.428, 1.046, 37.704]], "species": ["Bi", "Bi", "Rh", "Rh", "Bi", "Bi", "Bi", "Bi", "H", "H", "H", "H", "H", "H", "H", "H", "H", "H", "H", "H", "C", "C", "C", "C", "C", "C", "C", "C", "C", "C", "C", "C", "C", "C", "C", "C", "C", "C", "C", "C", "C", "C", "C", "C", "C", "C", "C", "C", "C", "C", "C", "C", "C", "C", "C", "C", "C", "C", "C", "C", "C", "C", "C", "C", "C", "C", "C", "C", "C", "C", "C", "C", "C", "C", "C", "C", "C", "C", "C", "C", "C", "C", "C", "C", "C", "C", "C", "C", "C", "C", "C", "C", "C", "C", "C", "C", "C", "C", "C", "C", "C", "C", "C", "C", "C", "C", "C", "C", "C", "C", "C", "C", "C", "C", "C", "C", "C", "C", "C", "C", "C", "C", "C", "C", "C", "C", "C", "C", "C", "C", "C", "C", "C", "C", "C", "C", "C", "C", "C", "C", "C", "C", "C", "C", "C", "C", "C", "C", "C", "C", "C", "C", "C", "C", "C", "C", "C", "C", "C", "C", "C", "C", "C", "C", "C", "C", "C", "C", "C", "C", "C", "C", "C", "C", "C", "C", "H", "H", "H", "H", "H", "H", "H", "H", "H", "H", "H", "H", "Bi", "Bi", "Bi", "Bi", "Rh", "Rh", "Bi", "Bi", "Bi", "Bi", "Rh", "Rh", "Bi", "Bi", "Bi", "Bi", "Rh", "Rh", "Bi", "Bi", "Bi", "Bi", "Rh", "Rh", "Bi", "Bi"], "cartesian_positions_angstrom": [[-0.792, 4.338, -14.976], [-4.425, 4.308, -14.664], [-0.981, 1.66, -13.861], [-4.177, 1.652, -13.697], [-0.971, 6.307, -12.539], [-4.107, 6.338, -12.33], [-6.405, 1.815, -12.178], [-2.493, 2.897, -12.062], [0.003, 2.986, -9.074], [-2.525, 6.546, -9.076], [-1.261, 1.458, -9.081], [-1.262, 5.02, -9.076], [-3.791, 1.464, -9.078], [-7.549, 6.54, -9.072], [-5.028, 2.987, -9.077], [-5.032, 6.55, -9.078], [-3.771, 5.026, -9.074], [-6.3, 5.024, -9.077], [-6.298, 1.459, -9.072], [-2.512, 2.983, -9.069], [-7.553, 3.581, -8.157], [-2.519, 0.018, -8.159], [-1.26, 4.431, -8.156], [-1.258, 0.87, -8.16], [-5.035, 3.58, -8.16], [-5.035, 0.017, -8.158], [-3.779, 0.872, -8.159], [-7.553, 0.016, -8.159], [-6.294, 4.432, -8.16], [-6.294, 0.87, -8.153], [-2.517, 3.577, -8.153], [-3.775, 4.431, -8.158], [-1.256, 5.345, -6.927], [-1.263, 1.783, -6.932], [-0.004, 2.667, -6.927], [-2.516, 6.228, -6.928], [-3.775, 5.345, -6.93], [-5.035, 6.228, -6.926], [-6.293, 5.342, -6.927], [-6.296, 1.787, -6.927], [0.004, 6.227, -6.926], [-3.778, 1.786, -6.928], [-5.036, 2.67, -6.929], [-2.519, 2.668, -6.924], [-0.002, 3.561, -5.664], [-3.777, 4.452, -5.667], [-2.516, -0.001, -5.665], [-6.297, 4.454, -5.664], [-1.258, 0.893, -5.668], [-7.55, 0.001, -5.666], [-6.29, 0.894, -5.666], [-3.775, 0.894, -5.666], [-1.262, 4.453, -5.664], [-5.033, -0.001, -5.664], [-2.519, 3.559, -5.664], [-5.038, 3.563, -5.666], [-2.515, 2.671, -4.406], [0.003, 2.672, -4.405], [-6.298, 5.344, -4.406], [-1.26, 5.344, -4.406], [-3.776, 1.782, -4.405], [-3.778, 5.34, -4.406], [-2.521, 6.232, -4.407], [-0.003, 6.234, -4.406], [-5.034, 2.673, -4.409], [-5.036, 6.231, -4.407], [-1.256, 1.781, -4.407], [-6.291, 1.781, -4.407], [0.0, 0.0, -3.147], [-1.259, 4.451, -3.147], [0.0, 3.561, -3.147], [-1.259, 0.89, -3.147], [-5.036, 0.0, -3.147], [-6.294, 4.451, -3.147], [-5.036, 3.561, -3.147], [-6.294, 0.89, -3.147], [-2.518, 0.0, -3.147], [-3.777, 4.451, -3.147], [-2.518, 3.561, -3.147], [-3.777, 0.89, -3.147], [-6.294, 1.78, -1.888], [0.0, 6.231, -1.888], [-6.294, 5.341, -1.888], [0.0, 2.67, -1.888], [-3.777, 1.78, -1.888], [-5.036, 6.231, -1.888], [-3.777, 5.341, -1.888], [-5.036, 2.67, -1.888], [-1.259, 1.78, -1.888], [-2.518, 6.231, -1.888], [-1.259, 5.341, -1.888], [-2.518, 2.67, -1.888], [-5.036, 3.561, -0.629], [-6.294, 0.89, -0.629], [-5.036, 0.0, -0.629], [-6.294, 4.451, -0.629], [-2.518, 3.561, -0.629], [-3.777, 0.89, -0.629], [-2.518, 0.0, -0.629], [-3.777, 4.451, -0.629], [0.0, 3.561, -0.629], [-1.259, 0.89, -0.629], [0.0, 0.0, -0.629], [-1.259, 4.451, -0.629], [-3.777, 5.341, 0.629], [-5.036, 2.67, 0.629], [-3.777, 1.78, 0.629], [-5.036, 6.231, 0.629], [-1.259, 5.341, 0.629], [-2.518, 2.67, 0.629], [-1.259, 1.78, 0.629], [-2.518, 6.231, 0.629], [-6.294, 5.341, 0.629], [-7.553, 2.67, 0.629], [-6.294, 1.78, 0.629], [-7.553, 6.231, 0.629], [-2.518, 0.0, 1.888], [-3.777, 4.451, 1.888], [-2.518, 3.561, 1.888], [-3.777, 0.89, 1.888], [0.0, 0.0, 1.888], [-1.259, 4.451, 1.888], [0.0, 3.561, 1.888], [-1.259, 0.89, 1.888], [-5.036, 0.0, 1.888], [-6.294, 4.451, 1.888], [-5.036, 3.561, 1.888], [-6.294, 0.89, 1.888], [-1.259, 1.78, 3.147], [-2.518, 6.231, 3.147], [-1.259, 5.341, 3.147], [-2.518, 2.67, 3.147], [-6.294, 1.78, 3.147], [-7.553, 6.231, 3.147], [-6.294, 5.341, 3.147], [-7.553, 2.67, 3.147], [-3.777, 1.78, 3.147], [-5.036, 6.231, 3.147], [-3.777, 5.341, 3.147], [-5.036, 2.67, 3.147], [-6.296, 0.894, 4.409], [-2.518, -0.002, 4.408], [-2.513, 3.56, 4.405], [-1.26, 0.894, 4.41], [-1.254, 4.452, 4.407], [-7.552, 3.558, 4.406], [-5.03, 3.561, 4.406], [-3.772, 4.451, 4.406], [-7.556, -0.002, 4.409], [-6.292, 4.452, 4.41], [-3.779, 0.892, 4.41], [-5.038, -0.002, 4.409], [-5.036, 2.669, 5.668], [-2.517, 2.669, 5.67], [-6.294, 1.787, 5.671], [-2.518, 6.228, 5.675], [-7.553, 2.67, 5.671], [-3.776, 5.341, 5.669], [-1.257, 1.784, 5.676], [-7.553, 6.228, 5.672], [-1.259, 5.343, 5.67], [-6.293, 5.345, 5.674], [-5.033, 6.227, 5.67], [-3.778, 1.787, 5.673], [-2.521, 3.577, 6.901], [-3.778, 4.433, 6.902], [-6.293, 0.874, 6.896], [-6.296, 4.433, 6.904], [-1.259, 0.873, 6.906], [-5.036, 0.017, 6.903], [-5.037, 3.577, 6.902], [-7.554, 3.576, 6.907], [-1.262, 4.431, 6.903], [-2.516, 0.015, 6.907], [-7.55, 0.02, 6.901], [-3.774, 0.874, 6.904], [-6.292, 1.464, 7.815], [-2.522, 2.988, 7.82], [-3.781, 5.027, 7.818], [-1.257, 1.473, 7.82], [-5.035, 6.545, 7.82], [-2.515, 6.537, 7.819], [-0.006, 2.985, 7.827], [-5.031, 2.982, 7.82], [-1.261, 5.028, 7.818], [-7.545, 6.544, 7.815], [-3.786, 1.474, 7.817], [-6.296, 5.024, 7.822], [-6.222, 1.524, 10.822], [-2.311, 2.613, 10.936], [-4.609, 5.209, 11.094], [-0.19, 5.243, 11.299], [-4.538, 2.772, 12.456], [-0.181, 2.766, 12.618], [-4.287, 0.118, 13.424], [-0.369, 0.088, 13.736], [-2.393, 3.746, 14.084], [-6.049, 3.817, 14.402], [-2.557, 6.284, 15.282], [-5.876, 6.313, 15.464], [-2.394, 1.676, 16.384], [-6.013, 1.718, 16.685], [-0.51, 5.334, 16.902], [-4.131, 5.248, 17.209], [-0.617, 2.744, 18.13], [-3.974, 2.727, 18.332], [-0.459, 0.222, 19.253], [-4.08, 0.136, 19.56], [-6.131, 3.753, 19.777], [-2.197, 3.794, 20.078], [-6.267, 6.28, 20.999], [-2.032, 6.307, 21.181], [-6.095, 1.654, 22.06], [-2.196, 1.722, 22.38]]}}], "notes_on_the_results": {"notes": ["at hole barriers under 0.59 eV the Fermi level is inside r²SCAN's own valence band, whose holes may hold the barrier up", "the search could add or remove atoms at the chemical potentials given, as if from a reservoir, and the interface energy includes what that gained; had the two crystals been their only source, with pure elements left over, the same cells would give −0.19 J/m², or less if those elements reacted in turn"]}, "run_times": ["structure search with the learned potential PET-MAD (214 atoms): 1,978 s on 16 vCPUs (AMD EPYC).", "r²SCAN relaxation in our DFT code (214 atoms): 434 s on 16 vCPUs (Intel Xeon).", "r²SCAN single point in our DFT code (214 atoms): 418 s on 16 vCPUs (AMD EPYC)."]}